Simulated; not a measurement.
{"formula": "TiMoGe", "space_group": "Pnma", "property": "Bader charges", "method": {"name": "r²SCAN, with Bader's analysis of the density", "program": "our DFT code", "known_error": "In our tests on over 100 crystals, our DFT code's and VASP's mean charges of an element differed by 0.01 e in the median, and by about 0.3 e at most, in perchlorates, where our DFT code's match a calculation with all the electrons."}, "notes": ["A Bader charge is not an oxidation state: in a salt it's usually smaller, and in an alloy it also counts how the atoms share the space.", "Our own script averages the atoms' charges, and gives any maximum of the density on a bond between two like atoms of a non-metal or metalloid to those atoms.", "Electrons between the atoms, as in an electride, count as an atom's unless the density has a maximum there."], "values": {"mean_charges_e": {"Ti": 1.3, "Mo": -0.09, "Ge": -1.21}, "mean_basin_volumes_Å3": {"Ti": 10.9, "Mo": 17.5, "Ge": 18.9}}, "structure": {"cell": {"a": 6.779, "b": 3.399, "c": 8.214}, "sites": [["Ti", "4c", 0.0545, 0.25, 0.1684], ["Mo", "4c", 0.1323, 0.25, 0.5643], ["Ge", "4c", 0.2419, 0.25, 0.8617]], "relaxed_in": "r²SCAN", "starting_structure": "a calculated one from the Open Quantum Materials Database"}, "ground_state": {"method": "r²SCAN", "program": "our DFT code", "energy_above_hull_meV_per_atom": 0, "magnetic_order": "none"}, "run_times": {"this_property": ["Our DFT code, r²SCAN single point with Bader charges (12 atoms, 480 k-points): 18 s on 16 vCPUs (AMD EPYC)."]}}